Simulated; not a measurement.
{"formula": "Sr3In2P4", "space_group": "Pnnm", "property": "band gap under pressure", "method": {"name": "r²SCAN+rVV10, from cells of slightly less and more volume with the shape and atoms relaxed, at 0 K", "program": "dft", "known_error": "In our tests of r²SCAN on nine mostly stiff crystals without moments, the gap's dE/d ln V was on average 1.0 eV from the measured one and its dE/dP 7 meV per GPa, though a soft crystal's error per GPa can be many times that."}, "caution": "The crystal's structure or ground state is in some doubt; see the notes after the results.", "values": {"gap_slope_with_pressure_meV_per_GPa": 30.7, "gap_slope_with_log_volume_eV": -1.41, "least_direct_gap_slope_with_log_volume_eV": -1.41, "hydrostatic_bulk_modulus_GPa": 46.1}, "structure": {"cell": {"a": 6.849, "b": 16.289, "c": 4.297}, "sites": [["Sr", "2a", 0, 0, 0], ["Sr", "4g", 0.2883, 0.1985, 0], ["In", "4g", 0.1341, 0.4146, 0], ["P", "4g", 0.2388, 0.5676, 0], ["P", "4g", 0.2453, 0.8339, 0]], "relaxed_in": "r²SCAN+rVV10", "starting_structure": "a calculated one from the Materials Project"}, "ground_state": {"method": "r²SCAN+rVV10", "program": "dft", "energy_above_hull_meV_per_atom": 0, "band_gap_eV": 0.98, "magnetic_order": "none"}, "notes_on_the_results": {"notes": ["With 2% less and more volume (steps of 0.02 in ln V), and the shape and atoms relaxed, the pressure changes by +0.98 and −0.87 GPa, which is a bulk modulus of 46.1 GPa. Each 1% of volume changes a by 0.66%, b by 0.18% and c by 0.16%.", "The r²SCAN+rVV10 gap changes by +27 meV when squeezed and by −29 meV when stretched, so dE/d ln V is −1.41 eV and dE/dP is 30.7 meV per GPa.", "The gap stays direct, so the least direct gap has nearly the same slope.", "The remaining notes are on the crystal's structure and ground state.", "Learned potentials relaxed some other structures of this formula and put them higher, and DFT didn't calculate them, so one may still be lower.", "At its size, the gap in r²SCAN+rVV10 is typically 20 to 40% too narrow, by our tests, and can be under half the real one."]}, "run_times": {"this_property": ["r²SCAN+rVV10 relaxation in a fixed cell, 8 runs (18 atoms, 84 k-points): from 14 s (2 steps) to 24 s (4 steps) on 16 vCPUs (AMD EPYC), summing to 2.5 min.", "r²SCAN+rVV10 single point with band energies, 3 runs (18 atoms, bands at 34 k-points): from 8 s (24 k-points) to 12 s (48 k-points) on 16 vCPUs (AMD EPYC), summing to 31 s.", "Together these used 48 vCPU-minutes."]}}